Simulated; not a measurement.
{"reaction": "CaI2 → CaI + I", "what": "Loss of I from calcium diiodide as a radical, in the gas", "about": "Each species is calculated as one uncharged molecule in vacuum, in its lowest form found, whatever its form in a real solid, liquid or vapour. Molecules are chosen to fill series, and some have never been made.", "series": ["Loss of I from MI2 as a radical, in the gas", "Loss of X from CaX2 as a radical, in the gas"], "method": {"program": "The DFT code, in Gaussian basis sets, with all electrons and scalar relativity (X2C).", "structures": "Shapes, conformers and spins were searched with the learned potential OrbMol-v2. The lowest few of each spin were then relaxed in PBE0-D3(BJ), which also gave the harmonic vibrations. That used x2c-TZVPPall on C and H, and the energies' basis on other atoms.", "energies": "Single points on those structures, each with a search for lower electronic states, in x2c-TZVPPall (quadruple zeta from K on) with added diffuse functions, and with no counterpoise correction. Open shells are unrestricted, and so is a singlet where that lowers it. Each species has the spin that is lowest in ωB97M-V, which is the main method. ωB97M(2) is a double hybrid.", "CCSD(T)": "On restricted Hartree–Fock orbitals, in x2c-TZVPPall, plus MP2's change on going to x2c-QZVPPall with added diffuse functions. Hf to Hg instead have cc-pwCVTZ-PP and cc-pwCVQZ-PP, with core potentials. The valence is correlated, with any shells just under it, and the rest is frozen. It isn't extrapolated to a complete basis.", "thermal_terms": "An ideal gas at 1 bar, of rigid rotors with PBE0-D3(BJ)'s unscaled harmonic vibrations. The entropy of modes under about 100 cm⁻¹ is damped by Grimme's formula. Only one conformer counts, so entropies and free energies of floppy molecules are rough. All the methods share these terms, and the spin–orbit shift.", "charges_and_bond_orders": "Intrinsic charges and spin populations come from the DFT code's own form of intrinsic atomic orbitals, and bond orders are Wiberg–Mayer indices in similar orbitals.", "spin_orbit_coupling": "Its shift is that of self-consistent two-component PBE0, in a triple-zeta basis with spin–orbit core potentials on heavy atoms. A light degenerate radical has its first-order lowering instead, and a free F, Cl or Br atom has its hydride's shift plus that lowering (an atom's from the DFT code's built-in PBE atom)."}, "check_against_measurements": "This reaction counts as unchecked, as the check had too few cases like it. On 36 measured main-group bond enthalpies (nearly all to H, halogens or alkyls, and none of them to Ga or In), ωB97M-V is off by a mean of 10 kJ/mol (3.1%), and passes the marks that were set beforehand.", "check_of_the_search": "Of 139 random reactions that were searched again, with 2.5 times the effort and other random starts, 0 of 263 species and 2 of 32 saddles came out over 4 kJ/mol lower. The largest fall in a barrier was 41 kJ/mol (13%). The reaction enthalpies moved by a mean of 0.1 kJ/mol (0.04%). That leaves out 1 whose repeat hadn't ended.", "products_less_reactants": {"enthalpy_at_298_K_kJ_per_mol": {"ωB97M-V": 353.2, "PBE0-D3(BJ)": 349.6, "r²SCAN-D4": 357.6, "ωB97M(2)": 345.3, "CCSD(T)": 349.5}, "agreement": "The 5 values agree on its sign. They span 12 kJ/mol, or 3% of ωB97M-V's.", "its_parts_kJ_per_mol": {"ωB97M-V electronic energy": 387.0, "spin–orbit shift": -32.2, "PBE0-D3(BJ) zero-point energy": -1.5, "heating to 298 K": 0.0}, "PBE0-D3(BJ)_entropy_at_298_K_J_per_mol_K": 123, "ωB97M-V_Gibbs_energy_at_1_bar_kJ_per_mol": {"298 K": 317, "500 K": 290, "700 K": 263}, "D3(BJ)_dispersion's_part_of_PBE0's_value_kJ_per_mol": 1.9}, "the_broken_bond_in_PBE0-D3(BJ)": {"ligand": "I", "distances_Å": {"Ca–I": 2.82}, "bond_order": 0.45, "relaxed_force_constant_N_per_m": 108, "ligand's_intrinsic_charge_e": -0.86, "ligand's_Bader_charge_e": -0.79, "electronic_energy_to_part_the_unrelaxed_fragments_kJ_per_mol": 382, "their_relaxation_afterwards_kJ_per_mol": {"the rest": 0, "the ligand": 0}}, "ceilings_on_the_rate": {"method": "A rough ceiling, as no path was searched: the equilibrium constant, times the rate at which the two products would rejoin if every collision of hard spheres 5 Å across did so, and at most kT/h. A barrier to rejoining, a change of spin or the need to line up makes the real rate lower, perhaps by powers of ten. It's the forward rate alone, in the high-pressure limit, so a small molecule at a reactor's pressure can be far slower, and a surface far faster. The rates aren't checked against measurements, and an error of 10 kJ/mol changes one 8-fold at 300 °C. The methods share their entropies, whose error can be tenfold too, and isn't in the spread.", "200 °C": {"log10_of_the_rate_per_s": {"ωB97M-V": -22.7, "PBE0-D3(BJ)": -22.3, "r²SCAN-D4": -23.2, "ωB97M(2)": -21.9, "CCSD(T)": -22.3}, "spread_across_methods_in_powers_of_ten": 1.4, "in_ωB97M-V": {"set_by": "the products' parting", "ΔH_kJ_per_mol": 353, "log10_of_the_prefactor_of_exp(−ΔH/RT)_per_s": 16.2}}, "300 °C": {"log10_of_the_rate_per_s": {"ωB97M-V": -15.9, "PBE0-D3(BJ)": -15.6, "r²SCAN-D4": -16.3, "ωB97M(2)": -15.2, "CCSD(T)": -15.6}, "spread_across_methods_in_powers_of_ten": 1.1, "in_ωB97M-V": {"set_by": "the products' parting", "ΔH_kJ_per_mol": 352, "log10_of_the_prefactor_of_exp(−ΔH/RT)_per_s": 16.2}}, "400 °C": {"log10_of_the_rate_per_s": {"ωB97M-V": -11.1, "PBE0-D3(BJ)": -10.8, "r²SCAN-D4": -11.4, "ωB97M(2)": -10.5, "CCSD(T)": -10.8}, "spread_across_methods_in_powers_of_ten": 1.0, "in_ωB97M-V": {"set_by": "the products' parting", "ΔH_kJ_per_mol": 352, "log10_of_the_prefactor_of_exp(−ΔH/RT)_per_s": 16.2}}}, "species": [{"species": "CaI2", "name": "calcium diiodide", "formula": "CaI2", "spin": "singlet", "starts_relaxed": {"by the learned potential": 8, "by DFT, until clearly higher": 3}, "in_PBE0-D3(BJ)": {"bonds_to_the_centre": [{"ligand": "I", "count": 2, "distances_Å": {"Ca–I": 2.82}, "bond_order": 0.45, "relaxed_force_constant_N_per_m": 108, "ligand's_intrinsic_charge_e": -0.86}], "angles_degrees": {"I–Ca–I": [180]}, "centre's_charge_e": {"intrinsic": 1.72, "Bader": 1.57}, "dipole_moment_D": 0.01, "highest_filled_level_eV": -7.37, "orbital_gap_eV": 5.08, "zero_point_energy_kJ_per_mol": 2.9, "entropy_at_298_K_J_per_mol_K": 319, "strongest_harmonic_infrared_bands_[cm⁻¹,km/mol]": [[313, 157]], "atoms_Å": "Ca 0.000 0.000 0.000; I -1.390 1.557 1.896; I 1.388 -1.560 -1.895"}}, {"species": "CaI", "name": "calcium monoiodide", "formula": "CaI", "spin": "doublet", "⟨S²⟩_in_ωB97M-V": 0.751, "starts_relaxed": {"by the learned potential": 8, "by DFT, until clearly higher": 1}, "in_PBE0-D3(BJ)": {"bonds_to_the_centre": [{"ligand": "I", "count": 1, "distances_Å": {"Ca–I": 2.815}, "bond_order": 0.44, "relaxed_force_constant_N_per_m": 103, "ligand's_intrinsic_charge_e": -0.91}], "centre's_charge_e": {"intrinsic": 0.91, "Bader": 0.79}, "centre's_intrinsic_spin_population": 0.91, "dipole_moment_D": 4.24, "highest_filled_level_eV": -4.52, "orbital_gap_eV": 2.2, "zero_point_energy_kJ_per_mol": 1.4, "entropy_at_298_K_J_per_mol_K": 261, "strongest_harmonic_infrared_bands_[cm⁻¹,km/mol]": [[240, 33]], "atoms_Å": "Ca 0.000 0.000 0.000; I -2.331 0.734 1.399"}}, {"species": "I", "name": "iodine atom", "formula": "I", "smiles": "[I]", "spin": "doublet", "⟨S²⟩_in_ωB97M-V": 0.753}], "run_times": ["search over shapes, conformers and spins, with the learned potential OrbMol-v2, 2 runs (2 to 3 atoms): 7 to 12 s each on 4 vCPUs (AMD EPYC, Intel Xeon).", "PBE0-D3(BJ) relaxations and vibrations, in the DFT code, 3 runs (1 to 3 atoms): 6 to 145 s each on 4 vCPUs (AMD EPYC).", "single points in four functionals, with PBE0's charges and bond orders, in the DFT code, 3 runs (1 to 3 atoms): 7 to 63 s each on 4 vCPUs (AMD EPYC).", "PBE0 single points without and with spin–orbit coupling, in the DFT code, 3 runs (1 to 3 atoms): 4 to 26 s each on 4 vCPUs (AMD EPYC).", "CCSD(T) in a triple-zeta basis, and MP2 in a quadruple-zeta one, in the DFT code (3 atoms): 9 s on 8 vCPUs (AMD EPYC).", "CCSD(T) in a triple-zeta basis, and MP2 in a quadruple-zeta one, in the DFT code, 2 runs (1 to 2 atoms): 5 to 18 s each on 4 vCPUs (AMD EPYC).", "PBE0-D3(BJ) single points of the two unrelaxed fragments, in the DFT code (2 atoms): 13 s on 4 vCPUs (AMD EPYC)."]}